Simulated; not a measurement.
{"formula": "NiTi3S6", "space_group": "R-3", "property": "shifts of the vibrations at Γ with pressure", "method": {"name": "harmonic modes at Γ, from force constants by displacements in r²SCAN, in cells with 2% less and more volume, with the shape and atoms relaxed, in the same magnetic order", "program": "The DFT code, with our own scripts for the modes and their slopes", "known_error": "In our only test on a metal, Sb, the slope was nearly twice the measured one, while in 14 insulators without moments, half of 62 measured slopes, all under 10 cm⁻¹ per GPa, were met within 0.4."}, "notes": ["A Grüneisen parameter is −d ln ν/d ln V, and a slope is that times the frequency over the bulk modulus, both at zero pressure and 0 K.", "In our tests, two codes' Grüneisen parameters differed by up to 0.15 for lines above 170 cm⁻¹, and mostly by up to 0.4 for those from 90 to 150, and none under 90 was compared. For a line near 90 cm⁻¹ that pressure softens fast, they were −5.9 and −4.4.", "In our tests on 20 non-magnetic metals in r²SCAN, 1.5 times the k-points along each axis changed the highest line's Grüneisen parameter by 3% or less in 18, and by 10 and 14% in the other two.", "The k-points can move a metal's low modes far: in our tests a denser mesh raised one by half in one metal, and made a large imaginary one real in another.", "The remaining notes are on the crystal's structure and ground state.", "Without a U, r²SCAN can turn an insulating sulfide or selenide with moments into a metal, as r²SCAN did GaV₄S₈ in our tests, though most such metals had no gap in HSE06 either.", "r²SCAN can give a metal moments that are too large, or that the real one lacks, and can choose the wrong order."], "caution": "Some of these results are doubtful; see the notes after them.", "structure": {"cell": {"a": 5.902, "c": 17.081}, "sites": [["Ni", "3a", 0, 0, 0], ["Ti", "3b", 0, 0, 0.5], ["Ti", "6c", 0, 0, 0.1715], ["S", "18f", 0.003, 0.3295, 0.0826]], "relaxed_in": "r²SCAN", "starting_structure": "a measured one from the Crystallography Open Database"}, "values": {"highest_mode_slope_cm-1_per_GPa": 5.0, "highest_mode_gruneisen_parameter": 0.87, "least_gruneisen_parameter_of_modes_from_50_cm-1": 0.83, "modes": [{"frequency_cm-1": 133, "symmetry": "Eu", "allowed_in": "infrared", "gruneisen_parameter": 2.3, "slope_cm-1_per_GPa": 4.6, "kinetic_energy_and_motion": "Ni 78%, Ti 19%; stretches Ni–S"}, {"frequency_cm-1": 152, "symmetry": "Au", "allowed_in": "infrared", "gruneisen_parameter": 2.5, "slope_cm-1_per_GPa": 5.6, "kinetic_energy_and_motion": "Ni 79%; stretches Ni–S"}, {"frequency_cm-1": 154, "symmetry": "Ag", "allowed_in": "Raman", "gruneisen_parameter": 2.0, "slope_cm-1_per_GPa": 4.6, "kinetic_energy_and_motion": "Ti 81%, S 19%"}, {"frequency_cm-1": 165, "symmetry": "Au", "allowed_in": "infrared", "gruneisen_parameter": 1.3, "slope_cm-1_per_GPa": 3.1, "kinetic_energy_and_motion": "Ti 79%, S 17%"}, {"frequency_cm-1": 185, "symmetry": "Eg", "allowed_in": "Raman", "gruneisen_parameter": 1.59, "slope_cm-1_per_GPa": 4.4, "kinetic_energy_and_motion": "Ti 73%, S 27%"}, {"frequency_cm-1": 194, "symmetry": "Eu", "allowed_in": "infrared", "gruneisen_parameter": 1.82, "slope_cm-1_per_GPa": 5.3, "kinetic_energy_and_motion": "Ti 73%, S 24%"}, {"frequency_cm-1": 241, "symmetry": "Eu", "allowed_in": "infrared", "gruneisen_parameter": 1.37, "slope_cm-1_per_GPa": 4.9, "kinetic_energy_and_motion": "S 59%, Ti 38%; stretches Ti–S"}, {"frequency_cm-1": 248, "symmetry": "Eg", "allowed_in": "Raman", "gruneisen_parameter": 0.83, "slope_cm-1_per_GPa": 3.1, "kinetic_energy_and_motion": "S 97%"}, {"frequency_cm-1": 274, "symmetry": "Eg", "allowed_in": "Raman", "gruneisen_parameter": 1.23, "slope_cm-1_per_GPa": 5.0, "kinetic_energy_and_motion": "S 99%"}, {"frequency_cm-1": 281, "symmetry": "Eu", "allowed_in": "infrared", "gruneisen_parameter": 1.11, "slope_cm-1_per_GPa": 4.7, "kinetic_energy_and_motion": "S 81%, Ti 18%; stretches Ti–S"}, {"frequency_cm-1": 281, "symmetry": "Ag", "allowed_in": "Raman", "gruneisen_parameter": 1.18, "slope_cm-1_per_GPa": 4.9, "kinetic_energy_and_motion": "S 82%, Ti 18%; stretches Ti–S"}, {"frequency_cm-1": 291, "symmetry": "Au", "allowed_in": "infrared", "gruneisen_parameter": 1.52, "slope_cm-1_per_GPa": 6.6, "kinetic_energy_and_motion": "S 80%, Ti 19%; stretches Ti–S"}, {"frequency_cm-1": 312, "symmetry": "Ag", "allowed_in": "Raman", "gruneisen_parameter": 1.14, "slope_cm-1_per_GPa": 5.3, "kinetic_energy_and_motion": "S 100%"}, {"frequency_cm-1": 320, "symmetry": "Eg", "allowed_in": "Raman", "gruneisen_parameter": 1.04, "slope_cm-1_per_GPa": 4.9, "kinetic_energy_and_motion": "S 77%, Ti 23%; stretches Ti–S"}, {"frequency_cm-1": 326, "symmetry": "Au", "allowed_in": "infrared", "gruneisen_parameter": 0.94, "slope_cm-1_per_GPa": 4.6, "kinetic_energy_and_motion": "S 94%"}, {"frequency_cm-1": 334, "symmetry": "Eu", "allowed_in": "infrared", "gruneisen_parameter": 1.34, "slope_cm-1_per_GPa": 6.7, "kinetic_energy_and_motion": "S 84%, Ti 16%; stretches Ti–S"}, {"frequency_cm-1": 364, "symmetry": "Ag", "allowed_in": "Raman", "gruneisen_parameter": 1.16, "slope_cm-1_per_GPa": 6.3, "kinetic_energy_and_motion": "S 99%"}, {"frequency_cm-1": 386, "symmetry": "Au", "allowed_in": "infrared", "gruneisen_parameter": 0.87, "slope_cm-1_per_GPa": 5.0, "kinetic_energy_and_motion": "Ti 54%, S 46%; stretches Ti–S"}], "bulk_modulus_GPa": 67, "percent_change_of_axes_for_1_percent_of_volume": {"a": 0.29, "c": 0.43}}, "ground_state": {"method": "r²SCAN", "program": "dft", "energy_above_hull_meV_per_atom": 0, "magnetic_order": "ferrimagnetic"}, "notes_on_the_results": {"notes": ["If it's really a metal, free electrons largely hide the infrared lines.", "A separate calculation of its harmonic spectrum, by frozen waves, found no imaginary mode at its own wavevectors."]}, "run_times": {"this_property": ["r²SCAN relaxation in a fixed cell, 5 runs (10 atoms, 648 k-points, spin-polarised): from 21 s (1 step) to 46 s (4 steps) on 16 vCPUs (AMD EPYC), summing to 2.8 min.", "r²SCAN finite-difference Γ-point phonons with their ground state, 3 runs (10 atoms, 648 k-points, spin-polarised): 11 to 15 min each on 16 vCPUs (AMD EPYC), summing to 39 min.", "Together these used 11 vCPU-hours."]}}